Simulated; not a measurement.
{"formula": "CaNi2Al9", "space_group": "I4_1/amd", "property": "optical response and colour of a metal", "method": {"name": "r²SCAN", "program": "dft", "known_error": "In our tests on 21 metals, its reflectance near 633 nm missed the measured one by 4 percentage points in the median, but by 19 to 28 in copper, TiN and AuAl₂, and in an earlier test by 38 in VN."}, "notes": ["The spectrum is that of independent particles, without local fields or spin–orbit coupling. The free electrons' damping isn't calculated, but taken as 0.1 eV. The transitions between bands are smeared by 0.1 eV, and their lifetimes, which would smooth peaks and dips, are left out.", "A reflectance is a flat surface's at normal incidence, and the colour is that of its mirror reflection in daylight. They and ε are means over polarisations. The film is free-standing and has that mean ε, and the sunlight is AM1.5G. The sphere is far smaller than the wavelength, and a value for a range is a mean over photon energy.", "The lowest plasmon is taken as the first energy at which ε₁ rises through zero with an ε₂ under 2, or under 5 if that zero is sharp. The strongest peak of energy loss can lie far higher. Over 8 eV ε₁ often grazes zero, so the plasmon can be many eV wide, and another zero could have counted. Its energy hasn't been tested against measurement."], "values": {"unscreened_plasma_energy_of_free_electrons_eV": 3.26, "least_unscreened_plasma_energy_over_polarisations_eV": 3.02, "polarisation_of_plasmon_and_onset": "along c", "lowest_plasmon_eV": 15.82, "interband_onset_eV": null, "reflectance_percent": {"450 nm": 63, "550 nm": 67, "633 nm": 68, "650 nm": 69}, "permittivity_at_633_nm": {"ε1": -12, "ε2": 28}, "interband_ε2": {"0.5 eV": 122, "0.75 eV": 104, "1 eV": 66, "1.25 eV": 52, "1.5 eV": 43, "2 eV": 28, "3 eV": 16, "5 eV": 6.5}, "plasmonic_quality_−ε1/ε2_at_633_nm": 0.43, "colour_CIELAB": {"L*": 85, "a*": 0, "b*": 3, "C*": 3}, "sunlight_absorbed_by_an_opaque_piece_percent": 30, "daylight_through_a_10_nm_film_percent": 16, "width_of_hyperbolic_range_eV": 0.0, "absorption_of_a_small_sphere_in_water_um2_per_um3": {"400 to 700 nm": 12, "700 to 1350 nm": 2.8}, "mean_interband_ε2_from_800_to_2500_nm": 75}, "structure": {"origin_choice": 2, "cell": {"a": 10.607, "c": 6.811}, "sites": [["Ca", "4a", 0, 0.75, 0.125], ["Ni", "8d", 0, 0, 0.5], ["Al", "4b", 0, 0.25, 0.375], ["Al", "32i", 0.1223, 0.053, 0.1878]], "relaxed_in": "r²SCAN", "starting_structure": "a calculated one from the Alexandria database"}, "ground_state": {"method": "r²SCAN", "program": "dft", "energy_above_hull_meV_per_atom": 33, "magnetic_order": "none"}, "notes_on_the_results": {"notes": ["The free electrons' plasma energy is 3.26 eV (3.0 across c and 3.7 along c). The plasmon is given for light polarised along c, where the crystal conducts best. That polarisation's ε₁ first rises through zero at 0.44 eV, but with an ε₂ of 156 that is too damped to count as a plasmon. The lowest zero that is sharp, or has little loss, is the plasmon at 15.82 eV.", "For light polarised along c, the ε₂ of the transitions between bands is already over 1 at 0.3 eV, the lowest energy that is looked at, so no onset is given. A clear window, in which it stays under 1 just above the plasmon, is looked for only where the plasmon lies under 5 eV.", "The absorption of a small sphere of it in water has no strong, clear peak between 0.5 and 5 eV, but rises to 60 μm² per μm³ by 5 eV. The sphere's plasmon needs ε₁ near −3.5 and a small ε₂.", "From 0.85 eV to 1.05 eV, ε₁ is negative for one polarisation and positive for another, and that is the widest of several such stretches. But to count as hyperbolic it has to be larger in size than ε₂ in both, and no such range is 0.05 eV wide. Within that stretch it comes nearest at 0.92 eV, where ε is 1.3 + 68i across c and −60 + 88i along c.", "The remaining notes are on the crystal's structure and ground state.", "Another structure of this formula, one built by analogy with a form of CaCo₂Al₉, in space group P6/mmm, lies 24 meV per atom below the crystal."]}, "run_times": {"this_property": ["r²SCAN single point with independent-particle optics (24 atoms, 160 k-points, 80-point k-mesh for the optics, 219 bands, k·p interpolation between the k-points): 6.5 min on 4 vCPUs (Intel Xeon)."]}}